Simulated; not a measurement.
{"formula": "C16H17ClN4OS", "space_group": "P-1", "property": "band gap", "method": {"name": "HSE06, without phonons or spin–orbit coupling, but for the values that name the coupling", "program": "dft", "known_error": ""}, "notes": ["Coordinates of k are in the reciprocal axes of the conventional cell."], "values": {"band_gap_eV": 3.93, "gap_type": "indirect", "valence_top_at": "zone-boundary point k = (0, 0.5, 0)", "conduction_bottom_at": "zone-boundary point k = (0.5, 0.5, 0)", "least_direct_gap_eV": 4.03, "least_direct_gap_at": "zone-boundary point k = (0, 0.5, 0.5)", "band_gap_with_spin_orbit_eV": 3.93}, "structure": {"cell": {"a": 5.803, "b": 11.102, "c": 13.603, "alpha": 71.44, "beta": 84.07, "gamma": 84.13}, "sites": [["C", "2i", -0.0084, 0.1329, 0.1937], ["C", "2i", 0.0517, 0.3464, 0.7005], ["C", "2i", 0.0629, 0.3391, 0.8853], ["C", "2i", 0.0721, 0.6088, 0.2117], ["C", "2i", 0.097, 0.4626, 0.2446], ["C", "2i", 0.1447, 0.2911, 0.4177], ["C", "2i", 0.1904, 0.1134, 0.1274], ["C", "2i", 0.2253, 0.399, 0.3419], ["C", "2i", 0.2466, 0.0062, 0.095], ["C", "2i", 0.2363, 0.4159, 0.1615], ["C", "2i", 0.2655, 0.2301, 0.5052], ["C", "2i", 0.3075, 0.2251, 0.1017], ["C", "2i", 0.4014, 0.8914, 0.6793], ["C", "2i", 0.4313, 0.4447, 0.3552], ["C", "2i", 0.4463, 0.6146, 0.5576], ["C", "2i", 0.4697, 0.2779, 0.5164], ["H", "2i", -0.0137, 0.254, 0.4077], ["H", "2i", 0.0751, 0.5736, 0.7426], ["H", "2i", 0.0601, 0.2427, 0.722], ["H", "2i", 0.0353, 0.615, 0.3715], ["H", "2i", 0.0277, 0.6364, 0.0483], ["H", "2i", 0.0883, 0.2355, 0.9071], ["H", "2i", 0.2339, 0.3775, 0.871], ["H", "2i", 0.2304, 0.3742, 0.6849], ["H", "2i", 0.1995, 0.148, 0.5649], ["H", "2i", 0.2453, 0.6448, 0.1934], ["H", "2i", 0.3168, 0.8959, 0.6102], ["H", "2i", 0.2883, 0.5777, 0.5469], ["H", "2i", 0.4365, 0.7922, 0.7248], ["H", "2i", 0.4183, 0.7989, 0.9974], ["H", "2i", 0.459, 0.6493, 0.976], ["H", "2i", 0.4966, 0.528, 0.2967], ["H", "2i", 0.4384, 0.0603, 0.343], ["O", "2i", 0.3999, 0.4692, 0.1074], ["N", "2i", -0.0164, 0.2425, 0.2116], ["N", "2i", 0.1785, 0.3005, 0.1548], ["N", "2i", 0.2862, 0.9145, 0.0708], ["N", "2i", 0.5003, 0.2593, 0.0424], ["S", "2i", 0.221, 0.9738, 0.7574], ["Cl", "2i", 0.3758, 0.7976, 0.3747]], "relaxed_in": "r²SCAN+rVV10", "starting_structure": "a measured one from the Crystallography Open Database"}, "ground_state": {"method": "r²SCAN+rVV10", "program": "dft", "energy_above_hull_meV_per_atom": 247, "band_gap_eV": 3.08, "magnetic_order": "none"}, "notes_on_the_results": {"notes": ["Spin–orbit coupling doesn't change the gap in r²SCAN on this structure, and so is taken not to change HSE06's.", "The remaining notes are on the crystal's structure and ground state.", "Its volume ends 7% smaller than in the measured structure from which it began. The calculation leaves out thermal and zero-point expansion."]}, "run_times": {"this_property": ["HSE06 single point with band energies (80 atoms, 8 k-points, bands at 4 k-points): 39 s on 32 vCPUs (Intel Xeon).", "r²SCAN single point, 2 runs (80 atoms): 6 s (12 k-points) and 51 s (60 k-points) on 16 vCPUs.", "r²SCAN single point with band energies, 2 runs (80 atoms, 12 k-points): 42 s (bands at 62 k-points) and 48 s (bands at 45 k-points) on 16 vCPUs.", "r²SCAN+SOC single point with band energies (80 atoms, 12 k-points, with a search for the band edges over many further k-points): 36 s on 16 vCPUs (AMD EPYC).", "Together these used 70 vCPU-minutes.", "Of these, the runs added for a study of the band edges with spin–orbit coupling (methods run: r²SCAN, r²SCAN+SOC) used 49 vCPU-minutes.", "A calculation may also rest on runs that weren't added for it."]}}